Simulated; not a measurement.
{"step": "AlH2(CH3)* → AlH(CH3)* + H*", "face": "Al₃Sc(111)", "about": "Part of a network of reactions for the thermal atomic layer deposition of Al3Sc on itself. The slab was cut from the crystal at rev-vdW-DF2's lattice (a = 4.094 Å), and is 7.3 Å thick, with its lowest 50% of atoms held and Al and Sc outermost. In rev-vdW-DF2 it had the lowest surface energy of 9 endings of 5 low-index faces that aren't polar, each in its smallest cell, at chemical potentials midway between those of the film's equilibria with its two neighbouring solids. In rev-vdW-DF2's tests of this slab with Cl, CO and an adatom, a finer k-mesh than the energies' moved an energy of adsorption by up to 0.03 eV (2.3%), a wider cell (where the site was the same) by 0.04 eV (2.8%), and more held layers by 0.11 eV (7.6%), where the percentages are of those energies' mean size.", "method": "Plane-wave PAW DFT in our DFT code. rev-vdW-DF2 made the structures and vibrations, from starts that learned potentials proposed, and r²SCAN+rVV10, optB88-vdW and RPBE are single points on those structures. optB88-vdW is close kin to rev-vdW-DF2, so their agreement shows little, and RPBE has no dispersion, so it binds large fragments too weakly. A star marks what is adsorbed. Each fragment is alone in its cell on a clean face, where a film that grows is crowded and rough. Energies are electronic, with no zero-point energy unless they say so. The slab is Al48Sc16, with its lowest 32 atoms held, in a cell of 1.16 nm² by 25 Å, with a dipole correction. Its k-mesh is 2×2 shifted for structures and 3×3 shifted for energies, which are extrapolated from a Gaussian smearing of 0.2 eV. Each energy had a search for lower electronic states. rev-vdW-DF2's also tested for a magnet, and the other methods have spin only where it found one. Wavenumbers are with the slab held still, so by the reduced mass the stretch of a bond to one of its atoms is too low, by up to about half where that atom is much the lighter. Reactants and products are each at their lowest found, and apart, from runs that aren't among those timed here. Free molecules and solids were relaxed in rev-vdW-DF2 too, in cells and meshes of their own, and each method has one cutoff for them and the slab. Atoms count as bonded within 1.22 times the sum of their covalent radii plus 0.1 Å, and hollows of different stacking aren't told apart.", "search": "The learned potential PET-MAD began 18 scans and 40 guesses with the bonds half made, and refined the lowest, which it also tried at 24 other places. Another learned potential climbed from 32 copies of the lowest tops. DFT tried 3 of the lowest paths, and a lower one may exist. Moves between sites and conformers are taken to be faster than the step. One calculator jumped between all these structures, which is the likely cause of any warning on its trajectory's energy.", "known_errors": ["Against 15 barriers of small molecules on Ru, Rh, Ir and NiAl, derived from measurements (three are those of functionals that match molecular beams, one of them RPBE), the mean absolute error was 0.41 eV (46% of the mean size) in rev-vdW-DF2, 0.50 (55%) in r²SCAN+rVV10, 0.35 (39%) in optB88-vdW and 0.16 (18%) in RPBE. On average rev-vdW-DF2 put the 7 from the gas 0.56 eV (77%) too low, the 5 splittings on the surface 0.29 eV (31%) too low and the 3 recombinations 0.28 eV (22%) too high. In rev-vdW-DF2, 29 differences between them of over 0.2 eV (0.87 on average) were 58% off, and 86% had the right sign. So rev-vdW-DF2 missed our pass mark (0.2 eV and 25%, with differences under 50% off and 85% right in sign). RPBE met it. Trends between faces are barely tested. No measured case had a halogen, a precursor or a large ligand, or was on Mo or a silicide.", "In all 26 whole reactions that were checked against tabulated enthalpies (of metal halides, carbonyls and RuO₄), all four methods put the way from the gaseous precursor to the film too far uphill, by a mean 1.6 to 1.9 eV a molecule (47% to 57% of the mean size). Their spread doesn't show this error, and how it's shared among the steps is unknown.", "A random 162 steps were searched again on PET-MAD alone, about three times as hard and from another seed. In rev-vdW-DF2 its top was over 0.1 eV lower (about 14% of a typical barrier) in 24, and that much higher in 11. Only 10 of the lower ones were converged saddles that lead to the products, and those were at most 0.5 eV lower.", "As a test of the program alone, VASP made r²SCAN+rVV10 single points on the same structures for 1099 steps of smaller fragments without spin. Its barriers differed from our DFT code's by a mean 0.004 eV (0.6% of their mean size), and by at most 0.03."], "outcome": "The top is a saddle that was converged on DFT's forces, with a negative curvature along its mode. DFT relaxations from its two sides gave the structures before and after it. Those could stop at 0.05 eV/Å, so either may be a shelf and no true minimum.", "top_above_the_reactants_eV": {"rev-vdW-DF2": 0.0, "r²SCAN+rVV10": 0.0, "optB88-vdW": 0.01, "RPBE": -0.01, "range": "0.02 eV, of values near zero (0.01 eV without RPBE)"}, "top_above_the_free_molecule_eV": {"rev-vdW-DF2": -1.98, "r²SCAN+rVV10": -2.18, "optB88-vdW": -1.91, "RPBE": -1.42, "range": "0.76 eV, 41% of their mean size (0.27 eV without RPBE)", "signs": "agree"}, "reaction_energy_eV": {"rev-vdW-DF2": -0.36, "r²SCAN+rVV10": -0.38, "optB88-vdW": -0.37, "RPBE": -0.37, "range": "0.02 eV, 5% of their mean size (0.02 eV without RPBE)", "signs": "agree"}, "rates": {"about": "By transition-state theory, at kT/h over the highest in free energy of the top and the two sides, with no tunnelling, diffusion or count of equivalent paths. Where two fragments meet, a constant is per site, and is to be multiplied by both coverages. The adsorbate's atoms vibrate harmonically on a rigid slab, with imaginary modes and those under 50 cm⁻¹ raised to that, which understates the entropy of what is loosely bound.", "°C": [200, 300, 400], "forward": {"rev-vdW-DF2_zero_point_change_to_the_top_eV": -0.03, "rev-vdW-DF2_prefactor_over_the_top_at_300_°C_per_s": "5.8e+12", "log10_rate_constant_per_s": {"rev-vdW-DF2": [13.0, 13.0, 13.0], "r²SCAN+rVV10": [13.0, 13.1, 13.0], "optB88-vdW": [13.0, 13.0, 13.0], "RPBE": [13.0, 13.1, 13.1], "range": [0.0, 0.1, 0.1], "range_without_RPBE": [0.0, 0.1, 0.0]}}, "backward": {"rev-vdW-DF2_zero_point_change_to_the_top_eV": -0.04, "rev-vdW-DF2_prefactor_over_the_top_at_300_°C_per_s": "9.2e+12", "log10_rate_constant_per_s": {"rev-vdW-DF2": [9.4, 10.1, 10.6], "r²SCAN+rVV10": [9.2, 10.0, 10.4], "optB88-vdW": [9.3, 10.0, 10.5], "RPBE": [9.3, 10.1, 10.5], "range": [0.2, 0.1, 0.2], "range_without_RPBE": [0.2, 0.1, 0.2]}}, "from_the_gas": {"about": "Of an ideal gas that is trapped at every collision, and then either leaves or takes this step, on 15 sites a nm².", "collisions_per_site_and_s_at_10_Pa": [12000.0, 11000.0, 10000.0], "log10_chance_per_collision": {"rev-vdW-DF2": [0.0, 0.0, 0.0], "r²SCAN+rVV10": [0.0, 0.0, 0.0], "optB88-vdW": [0.0, 0.0, 0.0], "RPBE": [0.0, 0.0, 0.0], "range": [0.0, 0.0, 0.0], "range_without_RPBE": [0.0, 0.0, 0.0]}}}, "in_rev-vdW-DF2": {"apart": {"AlH2(CH3)*": "Al to 2 Al and 1 Sc; H to 1 Sc; H to 1 Al and 1 Sc", "AlH(CH3)*": "Al to 2 Al and 1 Sc; H to 1 Sc", "H*": "H to 2 Al and 1 Sc"}, "along_the_path": {"before": {"eV_against_the_top_on_the_structures_mesh": 0.0, "parting_Al1–H6_Å": 1.92, "bonded": "Al to 2 Al and 1 Sc; H to 1 Al and 1 Sc; H to 1 Sc"}, "top": {"eV_against_the_top_on_the_structures_mesh": 0.0, "parting_Al1–H6_Å": 2.14, "bonded": "Al to 2 Al and 1 Sc; H to 1 Al and 1 Sc; H to 1 Sc"}, "after": {"eV_against_the_top_on_the_structures_mesh": 0.0, "parting_Al1–H6_Å": 2.4, "bonded": "Al to 2 Al and 1 Sc; H to 2 Al and 1 Sc; H to 1 Sc"}}, "at_the_top": {"bonds_to_the_slab_Å": {"Al1–Al(s)": [2.66, 2.91], "Al1–Sc(s)": [2.7], "H6–Al(s)": [1.92], "H6–Sc(s)": [2.05], "H7–Sc(s)": [2.04]}, "own_bonds_Å": {"Al1–C2": 1.96, "C2–H3": 1.1, "C2–H4": 1.1, "C2–H5": 1.1, "Al1–H7": 1.69}, "bader_charge_e": -0.98, "bader_charges_e": {"Al1": 1.34, "C2": -0.73, "H3": 0.01, "H4": 0.01, "H5": 0.01, "H6": -0.89, "H7": -0.73}, "work_function_eV": {"clean": 4.43, "with_it": 4.25}, "d_band_centre_of_the_bonded_atoms_when_clean_eV": 1.95, "largest_move_of_a_slab_atom_Å": 0.15, "wavenumbers_cm-1": "63i 52 76 88 135 195 217 473 631 639 653 887 1044 1084 1173 1395 1400 1444 2935 3011 3028", "structure_Å": "Al1 0.00 0.00 2.06; C2 0.84 -0.16 3.82; H3 1.83 -0.63 3.75; H4 0.21 -0.77 4.48; H5 0.96 0.83 4.28; H6 0.31 1.78 0.92; H7 -1.47 0.82 1.92; Sc(s) -1.27 0.98 -0.11; Al(s) 1.68 0.94 -0.13; Al(s) 0.14 -1.62 -0.05"}}, "notes": ["No barrier was sought between the gas and its adsorbed state."], "run_times": ["a search for a fragment's poses with the learned potential PET-MAD (71 atoms): 235 s on 16 vCPUs (AMD EPYC).", "a search for a step's saddles with the learned potential PET-MAD (71 atoms): 1,090 s on 16 vCPUs (AMD EPYC).", "rev-vdW-DF2 search for a saddle and its ends in our DFT code, with the learned potential PET-MAD choosing the steps (71 atoms): 517 s on 16 vCPUs (AMD EPYC).", "rev-vdW-DF2 relaxation of a slab in our DFT code (64 atoms): 17 s on 16 vCPUs (AMD EPYC).", "rev-vdW-DF2 single point on a slab in our DFT code, with a search for lower electronic states, 3 runs (64 to 71 atoms): 14 to 189 s each on 16 vCPUs (AMD EPYC).", "r²SCAN+rVV10 single point on a slab in our DFT code, with a search for lower electronic states, 2 runs (64 to 71 atoms): 59 to 127 s each on 16 vCPUs (AMD EPYC).", "optB88-vdW single point on a slab in our DFT code, with a search for lower electronic states, 2 runs (64 to 71 atoms): 23 to 52 s each on 16 vCPUs (AMD EPYC).", "RPBE single point on a slab in our DFT code, with a search for lower electronic states, 2 runs (64 to 71 atoms): 12 to 29 s each on 16 vCPUs (AMD EPYC).", "searches for saddles and their ends with a learned potential, and not DFT (71 atoms): 18 s on one shared H100.", "rev-vdW-DF2 force constants of an adsorbate by finite differences in our DFT code, 2 runs (71 atoms): 186 to 334 s each on 16 vCPUs (AMD EPYC)."]}